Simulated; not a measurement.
{"formula": "CoIrTe6", "space_group": "R-3", "property": "electric field gradients and quadrupole couplings", "method": {"name": "r²SCAN", "program": "dft", "known_error": "These runs use's own PAW data, which differ from the ground state's."}, "notes": ["The gradients are for atoms at rest. Vzz is the tensor's principal value of largest size. A coupling is the size of eQVzz/h, for the isotope's tabulated quadrupole moment Q (Stone, IAEA, INDC(NDS)-0833, 2021).", "Spin–orbit coupling is left out, which can move the gradients at and beside Ir and Te. In our tests it moved some heavy elements' by next to nothing, and Bi's in Bi₂Se₃ by over half."], "caution": "Some of these results are doubtful; see the notes after them.", "values": {"sites": {"Co": {"Vzz_1e21_V_per_m2": -1.11, "asymmetry": 0.0, "isotope": "59Co", "quadrupole_coupling_size_MHz": 11.2, "highest_NQR_line_MHz": 2.4}, "Ir": {"Vzz_1e21_V_per_m2": -1.84, "asymmetry": 0.0, "Vzz_axis": "along c", "isotope": "191Ir", "quadrupole_coupling_size_MHz": 36.2, "highest_NQR_line_MHz": 18.1}, "Te": {"Vzz_1e21_V_per_m2": -19.4, "asymmetry": 0.98}}}, "structure": {"cell": {"a": 6.509, "c": 15.894}, "sites": [["Co", "3a", 0, 0, 0], ["Ir", "3b", 0, 0, 0.5], ["Te", "18f", 0.0093, 0.316, 0.7487]], "relaxed_in": "r²SCAN", "starting_structure": "a calculated one from the Alexandria database"}, "ground_state": {"method": "r²SCAN", "program": "dft", "energy_above_hull_meV_per_atom": 96, "magnetic_order": "none"}, "notes_on_the_results": {"notes": ["At Ir, a coarser mesh of k-points changes the gradient by 9%.", "By Löwdin's projections in the DFT code, Ir's d orbitals hold 8.12 electrons, and dxy + dx²−y² − (dxz + dyz)/2 − dz² is −0.09, with z along the axis of Vzz. These counts move charge from anions to cations, so they compare only between sites with like neighbours, and to about 0.03 electron. A positive imbalance makes Vzz more positive, but uneven p orbitals, which aren't counted, often outweigh it.", "The gradient at Ir is less sure than the known error says.", "At Co and Te, a coarser mesh of k-points may change the gradient by up to a quarter, or by 0.04 × 10²¹ V/m² where it is small.", "Where the asymmetry is near 1, Vzz's sign and axis say little."]}, "run_times": {"this_property": ["r²SCAN single point with electric field gradients (8 atoms, 13×13×13 k-mesh): 73 s on 16 vCPUs (Intel Xeon).", "r²SCAN single point with electric field gradients on a coarser k-mesh as a check (8 atoms, 10×10×10 k-mesh): 84 s on 4 vCPUs (Intel Xeon).", "r²SCAN single point (8 atoms, 8×8×8 k-mesh): 37 s on 4 vCPUs (AMD EPYC).", "Together these used 28 vCPU-minutes."]}}